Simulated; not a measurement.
{"formula": "KBeSnCl5", "space_group": "C2/c", "property": "relaxed structure and formation energy", "method": {"name": "r²SCAN+rVV10", "program": "dft"}, "notes": ["A learned potential took the relaxation's first steps, and DFT finished it. No distortion of lower symmetry was looked for, except any that an order of spins or orbitals brings, so the crystal may be unstable against one.", "The values with spin–orbit coupling rest on a further run, with no atom moved. All the others leave it out.", "The hull is built from a list of measured and predicted phases of these elements, in the same method. Most of those were relaxed by a learned potential and then loosely by DFT, which in a few left the potential's cell as it was.", "A label such as Cl1 counts that element's sites, in the structure's order.", "The formation energy is relative to bcc K, hcp Be, grey Sn and Cl₂ molecules.", "Our list of phases has no other structure of this formula, so none was compared.", "The gap of a halide in r²SCAN+rVV10 is typically 25 to 35% too narrow, by our tests."], "values": {"formation_energy_eV_per_atom": -1.636, "energy_above_hull_meV_per_atom": 65, "cohesive_energy_eV_per_atom": 3.49, "band_gap_eV": 3.17, "gap_is_direct": false, "least_direct_gap_eV": 3.38, "density_g_per_cm3": 2.59, "volume_Å3_per_atom": 27.57, "magnetic_order": "none", "formation_energy_with_spin_orbit_eV_per_atom": -1.632, "band_gap_with_spin_orbit_eV": 3.11, "least_direct_gap_with_spin_orbit_eV": 3.31, "dimensions_of_bonding": 3, "is_polar": false, "nearest_neighbours_Å": {"Be–Cl": 2.03, "Sn–Cl": 2.69, "K–Cl": 2.98}, "neighbours": {"K": "9 Cl (5 at 2.98 to 3.13 and 4 at 3.91 to 3.95 Å) and 1 Be at 3.81 Å", "Be": "4 Cl (2 at 2.03 and 2 at 2.06 Å) [BeCl₄ tetrahedron]", "Sn": "6 Cl (2 at 2.69, 2 at 2.89 and 2 at 2.93 Å) [SnCl₆ octahedron, angles 84 to 96°]", "Cl1": "2 Sn at 2.69 Å (123° apart) and 1 K at 2.98 Å", "Cl2": "1 Be at 2.03 Å, 1 Sn at 2.89 Å and 2 K at 3.13 and 3.95 Å", "Cl3": "1 Be at 2.06 Å, 1 Sn at 2.93 Å and 2 K at 3.11 and 3.91 Å"}, "lowest_mixture_of_other_formulas": [{"formula": "K2BeCl4", "space_group": "Pnma", "share_of_atoms": 0.438, "formation_energy_eV_per_atom": -2.112, "structure_is_from": "the Materials Project"}, {"formula": "SnCl2", "space_group": "Pnma", "share_of_atoms": 0.375, "formation_energy_eV_per_atom": -1.218, "structure_is_from": "the Materials Project"}, {"formula": "BeCl2", "space_group": "I4_1/acd", "share_of_atoms": 0.188, "formation_energy_eV_per_atom": -1.707, "structure_is_from": "the Materials Project"}], "energy_above_that_mixture_meV_per_atom": 65}, "structure": {"cell": {"a": 8.693, "b": 11.708, "c": 9.485, "beta": 113.97}, "sites": [["K", "4e", 0, 0.3632, 0.25], ["Be", "4e", 0, 0.6884, 0.25], ["Sn", "4a", 0, 0, 0], ["Cl", "4e", 0, 0.1089, 0.25], ["Cl", "8f", 0.1265, 0.2141, 0.6548], ["Cl", "8f", 0.1597, 0.4133, 0.9249]], "relaxed_in": "r²SCAN+rVV10", "before_relaxation": {"source": "a calculated one from the Alexandria database", "space_group": "C2/c", "cell": {"a": 8.949, "b": 11.754, "c": 9.935, "beta": 114.34}, "sites": [["K", "4e", 0, 0.3568, 0.25], ["Be", "4e", 0, 0.6874, 0.25], ["Sn", "4a", 0, 0, 0], ["Cl", "4e", 0, 0.0988, 0.25], ["Cl", "8f", 0.1195, 0.2152, 0.6543], ["Cl", "8f", 0.1609, 0.4157, 0.9134]]}}, "notes_on_the_results": {"notes": ["Through its 4 Cl, Be shares corners with 4 Sn. Through its 6 Cl, Sn shares corners with 4 Be and 2 Sn (Sn–Cl–Sn 123°). That count leaves out K.", "No moments survive from a start with parallel spins.", "The band gap is indirect, from the zone-boundary point k = (0, 1, 0) to Γ. The least direct gap lies at the zone-boundary point k = (0.5, 0.5, 0). Here k is in the reciprocal axes of the conventional cell."], "on_the_method": {"known_error": "On compounds with a large volume per atom in our tests, it missed measured formation enthalpies by 0.06 eV per atom and volumes by 1.7% on average. Its competing phases and elements may have used any of our builds. Put on one zero, their energies agreed within 0.13 meV per atom in nine of ten, but about one magnetic run in fifty ended in another state."}}, "run_times": {"relaxation_and_ground_state": ["The learned potential PET-MAD, first guess at the structure, which DFT may not use (16 atoms): 9 s on 4 vCPUs (AMD EPYC).", "r²SCAN+rVV10 single point, 2 runs (16 atoms): 11 s (24 k-points, spin-polarised) and 12 s (100 k-points) on 16 vCPUs (Intel Xeon).", "r²SCAN+rVV10 single point (16 atoms, 16 k-points): 10 s on 4 vCPUs (Intel Xeon).", "r²SCAN+rVV10 relaxation (16 atoms, 24 k-points, 6 steps): 11 s on 16 vCPUs (Intel Xeon).", "r²SCAN+rVV10 single point with band energies, 2 runs (16 atoms, 24 k-points): 7 s (bands at 33 k-points) and 9 s (bands at 73 k-points) on 16 vCPUs (AMD EPYC).", "r²SCAN+rVV10+SOC single point with band energies (16 atoms, 16 k-points, bands at 10 k-points): 15 s on 16 vCPUs (Intel Xeon).", "Together these used 19 vCPU-minutes."]}}